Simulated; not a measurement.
{"formula": "Ca6Mg2In", "space_group": "P-3m1", "property": "Bader charges", "method": {"name": "r²SCAN, with Bader's analysis of the density", "program": "our DFT code", "known_error": "In our tests on over 100 crystals, our DFT code's and VASP's mean charges of an element differed by 0.01 e in the median, and by about 0.3 e at most, in perchlorates, where our DFT code's match a calculation with all the electrons."}, "notes": ["Sites are numbered by element in the order of the structure's list, and are given only where an element's atoms differ by 0.05 e or more.", "A Bader charge is not an oxidation state: in a salt it's usually smaller, and in an alloy it also counts how the atoms share the space.", "Our own script averages the atoms' charges, and gives any maximum of the density on a bond between two like atoms of a non-metal or metalloid to those atoms.", "Electrons between the atoms, as in an electride, count as an atom's unless the density has a maximum there."], "values": {"mean_charges_e": {"Ca": 1.03, "Mg": -2.02, "In": -2.15}, "charges_of_unlike_sites_e": {"Ca1": 1.13, "Ca2": 1.26, "Ca3": 0.71}, "mean_basin_volumes_Å3": {"Ca": 21.8, "Mg": 59.4, "In": 56.6}}, "structure": {"cell": {"a": 5.719, "c": 10.8}, "sites": [["Ca", "2c", 0, 0, 0.3], ["Ca", "2d", "1/3", "2/3", 0.0891], ["Ca", "2d", "1/3", "2/3", 0.4441], ["Mg", "2d", "1/3", "2/3", 0.7632], ["In", "1a", 0, 0, 0]], "relaxed_in": "r²SCAN", "starting_structure": "a calculated one from the Alexandria database"}, "ground_state": {"method": "r²SCAN", "program": "our DFT code", "energy_above_hull_meV_per_atom": 72, "magnetic_order": "none"}, "run_times": {"this_property": ["Our DFT code, r²SCAN single point with Bader charges (9 atoms, 375 k-points): 22 s on 4 vCPUs (AMD EPYC)."]}}